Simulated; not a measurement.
{"formula": "HgZn2PuO6", "space_group": "P1", "property": "band gap", "method": {"name": "HSE06, without phonons or spin–orbit coupling", "program": "dft", "known_error": "We have no test on such magnets, and in our tests on four magnetic dioxides of actinides HSE06 missed the measured gap by 0.3 eV on average."}, "notes": ["The least direct gap is taken within one spin.", "Spin–orbit coupling, which is left out, splits a partly filled f shell, and may change this gap markedly.", "Coordinates of k are in the reciprocal axes of the conventional cell.", "The remaining notes are on the crystal's structure and ground state.", "A partly filled 5f shell has several states in r²SCAN, and a calculation can end in one that is up to 0.1 eV per atom above the lowest, with another gap and another ranking of the magnetic orders.", "r²SCAN puts the filled 5f levels of plutonium too high and the empty ones too low, so the real gap may be much wider than r²SCAN's, as it was by 1.5 to 2 eV in our tests of three dioxides.", "r²SCAN can choose the wrong magnetic order, or give one to a crystal that really has none."], "caution": "The crystal's structure or ground state is in some doubt; see the notes after the results.", "values": {"band_gap_eV": 2.45, "gap_type": "indirect", "valence_top_at": "zone-boundary point k = (0.5, 0, 0)", "conduction_bottom_at": "Γ", "least_direct_gap_eV": 2.53, "least_direct_gap_at": "zone-boundary point k = (0.5, 0, 0)", "band_gap_with_spin_orbit_eV": null}, "structure": {"cell": {"a": 5.421, "b": 5.426, "c": 5.712, "alpha": 75.94, "beta": 62.79, "gamma": 69.8}, "sites": [["Hg", "1a", 0, 0, 0], ["Zn", "1a", 0.327, 0.191, 0.1793], ["Zn", "1a", 0.7447, 0.6203, 0.8629], ["Pu", "1a", 0.5138, 0.5295, 0.4977], ["O", "1a", 0.0813, 0.7356, 0.7645], ["O", "1a", 0.3297, 0.2987, 0.4884], ["O", "1a", 0.4489, 0.8052, 0.1688], ["O", "1a", 0.5857, 0.3432, 0.8565], ["O", "1a", 0.692, 0.759, 0.5088], ["O", "1a", 0.9318, 0.2945, 0.2052]], "relaxed_in": "r²SCAN", "starting_structure": "a calculated one from the Alexandria database"}, "ground_state": {"method": "r²SCAN", "program": "dft", "energy_above_hull_meV_per_atom": 91, "band_gap_eV": 1.04, "band_gap_with_spin_orbit_eV": 0.98, "magnetic_order": "ferromagnetic"}, "notes_on_the_results": {"notes": ["Both edges belong to the majority spin.", "HSE06 with spin–orbit coupling isn't set up here for magnets. The change that the coupling makes in r²SCAN would leave a gap of 2.39 eV, but what it does to this partly filled shell there needn't hold in HSE06.", "The remaining notes are on the crystal's structure and ground state.", "The ground state's moments on plutonium are the spins alone, without the orbital moments that spin–orbit coupling brings. The real moments on plutonium, and their order, may be quite different, or they may vanish."]}, "run_times": {"this_property": ["HSE06 single point with band energies, 2 runs (10 atoms, 60 k-points, bands at 8 k-points, spin-polarised): 6.3 to 9.7 min each on 16 vCPUs (Intel Xeon).", "PBEsol+U single point, 2 runs (10 atoms, 3×3×3 k-mesh, spin-polarised): 21 to 23 s each on 4 vCPUs (Intel Xeon).", "PBEsol+U search for the lowest filling of the orbitals (10 atoms, 3×3×3 k-mesh, spin-polarised, light settings): 52 s on 4 vCPUs (Intel Xeon).", "Together these used 4.4 vCPU-hours."]}}